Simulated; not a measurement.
{"formula": "BaAs3", "space_group": "C2/m", "property": "dilute substitutional solute", "of": {"solute": "Hf"}, "method": {"name": "r²SCAN+rVV10 supercell, relaxed in a fixed cell and corrected for its strain", "program": "dft", "known_error": "In pure non-magnetic metals, plain r²SCAN missed 22 measured heats of solution by 0.13 eV on average and up to 0.5, 32 changes of volume by 0.6 Å³ and up to 3.8, with transition metals' the worst, and 18 bindings with a vacancy by 0.07 eV and up to 0.2, and all three heats at saturation were 0.3 to 0.7 eV too high; no compound was checked."}, "notes": ["One atom of Hf took the place of one of Ba or As in a supercell of 48 atoms that repeats every 10.2 Å, and the atoms were relaxed in the fixed cell. Each of three unlike sites was calculated.", "An element's sites are numbered in the order in which the structure lists them."], "caution": "The crystal's structure or ground state is in some doubt; see the notes after the results.", "structure": {"cell": {"a": 10.164, "b": 7.783, "c": 6.046, "beta": 113.39}, "sites": [["Ba", "4i", 0.1634, 0, 0.3371], ["As", "4i", 0.4953, 0, 0.2027], ["As", "8j", 0.1391, 0.2348, 0.8173]], "relaxed_in": "r²SCAN+rVV10", "starting_structure": "a calculated one from the Materials Project"}, "values": {"replaces": "Ba", "heat_of_solution_from_its_element_eV": 0.49, "chemical_potential_of_the_replaced_atom_for_that_heat_from_its_element_eV": -3.07, "replaces_at_saturation": "As", "site_at_saturation": ["As", "4i", 0.4953, 0, 0.2027], "heat_of_solution_at_saturation_eV": 2.97, "change_of_volume_Å3_per_solute_atom": -15.2}, "ground_state": {"method": "r²SCAN+rVV10", "program": "dft", "energy_above_hull_meV_per_atom": 0, "magnetic_order": "none"}, "notes_on_the_results": {"notes": ["Its heat of solution on Ba is 0.49 eV, counted from hcp Hf (space group P6_3/mmc). That is for the growth of the host that favours the solute most, with a chemical potential, counted from the element at 0 K, of −3.07 eV for Ba, in equilibrium with solid Ba₃As₁₄ from the Materials Project. The heat would be 0.74 eV on As1 and 1.71 eV on As2, in the growth that favours each. So those differences needn't be site preferences. The Hf prefers the site of Ba to that of As1 by 0.42 eV where the host is grown poorest in Ba, and the site of As1 to that of Ba by 0.25 eV where it is poorest in As. At saturation the heat on As1 is 2.97 eV, with chemical potentials, counted from the elements at 0 K, of −2.23 eV for Hf and −0.20 eV for As, in equilibrium with solid BaAs₂ from the Materials Project and solid HfAs₂ from the Materials Project. The higher the heat at saturation, the less dissolves.", "With the Hf on Ba, relaxing moves the nearest atoms: 10 As by between 0.37 Å inwards and 0.01 Å outwards. The Hf ends 0.96 Å off the site, and as nearest neighbours has 6 As at 2.64 to 2.99 Å. By the cell's stress and the host's bulk modulus, each atom of Hf would shrink the crystal by 15.2 Å³, or 55% of a mean atom's volume. For the fixed cell's strain, 0.02 eV has been taken off its energy there. One Ba lies 7.3 Å away, about as far as the supercell reaches, yet its bond to one As, which is 5.4 Å from the defect, goes from 3.52 to 3.63 Å. So the distortion may be that of the defect and its copies together, and a lone one's may differ. This state has no moments, and no run started with one on the solute.", "On As1 the Hf would change the volume by +6.4 Å³, ends 0.68 Å off the site, and has 4 As at 2.56 to 2.90 Å. On As2 it would change the volume by +12.8 Å³, ends 0.73 Å off the site, and has 5 As at 2.60 to 2.95 Å.", "No site between the atoms was calculated. Each cell was relaxed again after the Hf had been pushed 0.3 Å off its place, so that no symmetry could hold it. That gained no more than 0.02 eV. A lower form may still have been missed. Zero-point motion and the entropy of vibrations are left out.", "The remaining notes are on the crystal's structure and ground state.", "Learned potentials relaxed some other structures of this formula and put them higher, and DFT didn't calculate them, so one may still be lower."]}, "run_times": {"this_property": ["Choice of a supercell: 2 s on 16 vCPUs (Intel Xeon).", "r²SCAN+rVV10 single point, 6 runs: from 13 s (8 atoms, 720 k-points) to 4.0 min (48 atoms, 120 k-points) on 16 vCPUs (AMD EPYC), summing to 11 min.", "r²SCAN+rVV10 relaxation in a fixed cell, 9 runs (48 atoms, 20 k-points): from 51 s (5 steps) to 3.4 min (12 steps) on 16 vCPUs (AMD EPYC), summing to 18 min.", "Together these used 7.6 vCPU-hours.", "Its runs, timed or not, include those on the perfect crystal, but not any shared ones behind its elements' energies and its competing phases."]}}